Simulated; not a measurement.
{"formula": "C7H5CuN3O2", "space_group": "Pnma", "property": "relaxed structure and formation energy", "method": {"name": "r²SCAN+rVV10", "program": "dft", "known_error": "On molecular and organic crystals with hydrogen in our tests, none with a Hubbard U, it put 14 formation energies 0.1 eV per atom below their measured enthalpies, and made volumes 5% too small, on average. Its competing phases and elements may have used any of our builds. Put on one zero, their energies agreed within 0.13 meV per atom in nine of ten, but about one magnetic run in fifty ended in another state."}, "notes": ["The hull is built from a list of measured and predicted phases of these elements, in the same method. Most of those were relaxed by a learned potential and then loosely by DFT, which in a few left the potential's cell as it was.", "In our tests the cohesive energies of 22 transition metals missed by 0.4 eV per atom on average, and a compound carries its elements' errors in proportion.", "The formation energy leaves out zero-point energy, which matters with so much hydrogen.", "An organic compound can lie far above the hull and still keep, since its bonds change only over high barriers.", "The groups are judged by their atoms' distances, and leave out bonds to metals.", "A label such as C1 counts that element's sites, in the structure's order.", "The formation energy is relative to fcc Cu, graphite, O₂ molecules, N₂ molecules and H₂ molecules.", "Our list of phases has no other structure of this formula, so none was compared.", "r²SCAN makes azides too stable beside N₂. In our tests without dispersion, 11 metal azides all came out below their measured formation enthalpies (Gray and Waddington, 1956, Proc. R. Soc. Lond. A 235, 106), by 0.5 to 1.1 eV for each N₃ group. So an azide can seem stable though the real one would release energy by giving off N₂.", "r²SCAN binds monovalent Cu in oxides too weakly against divalent Cu and the metal, by about 0.1 eV for each Cu atom in our test against measurement. So it makes Cu₂O unstable against CuO and Cu, though the real one is stable.", "Without a U, the gap in r²SCAN+rVV10 of a compound with moments on an open d shell can be several times too narrow.", "r²SCAN+rVV10 can choose the wrong magnetic order, or give one to a crystal that really has none."], "caution": "Some of these results are doubtful; see the notes after them.", "structure": {"cell": {"a": 6.586, "b": 7.018, "c": 16.054}, "sites": [["Cu", "4a", 0, 0, 0], ["C", "4c", 0.0288, 0.25, 0.3944], ["C", "4c", 0.3249, 0.25, 0.0651], ["C", "4c", 0.4022, 0.25, 0.3129], ["C", "8d", 0.1222, 0.0779, 0.3736], ["C", "8d", 0.1917, 0.5781, 0.8328], ["O", "8d", 0.2471, 0.0889, 0.0505], ["N", "4c", 0.2544, 0.25, 0.6759], ["N", "4c", 0.3447, 0.25, 0.6152], ["N", "4c", 0.4465, 0.25, 0.5523], ["H", "4c", 0.5474, 0.25, 0.2813], ["H", "8d", 0.0467, 0.5547, 0.3884], ["H", "8d", 0.1229, 0.055, 0.8137]], "relaxed_in": "r²SCAN+rVV10", "before_relaxation": {"source": "a measured one from the Crystallography Open Database", "space_group": "Pnma", "cell": {"a": 6.844, "b": 7.073, "c": 16.6}, "sites": [["Cu", "4a", 0, 0, 0], ["C", "4c", 0.0055, 0.25, 0.3944], ["C", "4c", 0.3077, 0.25, 0.0679], ["C", "4c", 0.367, 0.25, 0.3149], ["C", "8d", 0.1007, 0.0778, 0.3745], ["C", "8d", 0.2196, 0.5818, 0.8343], ["O", "8d", 0.2377, 0.0919, 0.0521], ["N", "4c", 0.281, 0.25, 0.6748], ["N", "4c", 0.3609, 0.25, 0.6124], ["N", "4c", 0.4538, 0.25, 0.5498], ["H", "4c", 0.4861, 0.25, 0.288], ["H", "8d", 0.0438, 0.5372, 0.3882], ["H", "8d", 0.1583, 0.0311, 0.8207]]}}, "values": {"formation_energy_eV_per_atom": -0.099, "energy_above_hull_meV_per_atom": 318, "cohesive_energy_eV_per_atom": 5.09, "band_gap_eV": 1.37, "gap_is_direct": false, "least_direct_gap_eV": 1.64, "density_g_per_cm3": 2.03, "volume_Å3_per_atom": 10.31, "magnetic_order": "ferromagnetic", "kind_of_order_is_decided_in_this_method": false, "net_moment_μB_per_formula_unit": 1.0, "covalent_groups_of_non_metals_per_formula_unit": {"C7H5O2": 1, "N3": 1}, "dimensions_of_bonding": 1, "is_polar": false, "nearest_neighbours_Å": {"C–H": 1.08, "N–N": 1.14, "C–O": 1.26, "C–C": 1.39, "Cu–O": 1.92}, "neighbours": {"Cu": "2 O at 1.92 Å and 2 N at 1.98 Å [CuO₂N₂ square]", "C1": "3 C (2 at 1.40 and 1 at 1.49 Å)", "C2": "2 O at 1.26 Å (127° apart) and 1 C at 1.49 Å", "C3, C4 and C5": "1 H at 1.08 Å and 2 C at 1.39 to 1.40 Å (C–C–C 120°)", "O": "1 C at 1.26 Å and 1 Cu at 1.92 Å (C–O–Cu 135°)", "N1": "1 N at 1.14 Å", "N2": "2 N at 1.14 and 1.21 Å (178° apart)", "N3": "1 N at 1.21 Å and 2 Cu at 1.98 Å", "H1, H2 and H3": "1 C at 1.08 Å"}, "shortest_distances_of_other_pairs_Å": {"Cu–Cu": 3.51}, "lowest_mixture_of_other_formulas": [{"formula": "NH4CH2O2N", "space_group": "Ibam", "share_of_atoms": 0.382, "formation_energy_eV_per_atom": -0.731, "structure_is_from": "the Materials Project"}, {"formula": "C", "share_of_atoms": 0.34}, {"formula": "NH4HCO3", "space_group": "Pccn", "share_of_atoms": 0.139, "formation_energy_eV_per_atom": -0.965, "structure_is_from": "the Materials Project"}, {"formula": "N2", "space_group": "P4_2/mnm", "share_of_atoms": 0.083, "formation_energy_eV_per_atom": -0.047, "structure_is_from": "the Materials Project"}, {"formula": "Cu", "share_of_atoms": 0.056}], "energy_above_that_mixture_meV_per_atom": 318}, "measured": ["Measured at an unlisted temperature: a = 6.844 Å, b = 7.073 Å and c = 16.600 Å (Inorganic Chemistry, 2009; COD 4301708). The relaxed volume is 7.7% smaller. In the measured cell, the relaxed fractional coordinates put every atom but H within 0.25 Å of its measured place, and every H within 0.44 Å. A measured place of H is often rough, above all where it was found with X-rays, which hardly see H and put it too near the atom that it is bonded to."], "notes_on_the_results": {"notes": ["DFT reaches this structure both by itself and after a learned potential has taken the relaxation's first steps. No distortion of lower symmetry was looked for, except any that an order of spins or orbitals brings, so the crystal may be unstable against one.", "Its volume ends 8% smaller than in the measured structure from which it began. The calculation leaves out thermal and zero-point expansion.", "Through its 2 O and 2 N, Cu shares corners with 2 Cu (Cu–N–Cu 125°). That count leaves out C.", "The strongest bonds, judged by their lengths, form chains, and the shortest contact between those is N–H at 2.56 Å. Between atoms other than H it is Cu–C at 3.02 Å.", "The magnetic order is undecided, since the lowest states are too close to rank with confidence.", "The band gap runs from the top of the valence bands at Γ in the majority spin to the bottom of the conduction bands at Γ in the other. The least direct gap within one spin lies at Γ."]}, "run_times": {"relaxation_and_ground_state": ["The learned potential PET-MAD, first guess at the structure, which DFT may not use (72 atoms): 36 s on 4 vCPUs (AMD EPYC).", "r²SCAN+rVV10 single point, 18 runs: from 13 s (72 atoms, 18 k-points, spin-polarised, light settings) to 39 s (144 atoms, 8 k-points, spin-polarised, light settings) on 16 vCPUs, summing to 7.3 min.", "r²SCAN+rVV10 relaxation, 4 runs (72 atoms, spin-polarised): from 35 s (60 k-points, 2 steps) to 62 s (18 k-points, 12 steps) on 16 vCPUs (AMD EPYC), summing to 3.1 min.", "r²SCAN+rVV10 single point with band energies, 2 runs (72 atoms, 60 k-points, spin-polarised): 43 s (bands at 11 k-points) and 67 s (bands at 36 k-points) on 16 vCPUs (AMD EPYC).", "Together these used 3.3 vCPU-hours."]}}